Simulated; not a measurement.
{"formula": "Y5Sc4Rh4", "space_group": "I4/m", "property": "orbital make-up of the electronic states", "method": {"name": "r²SCAN, with Löwdin's projections of the states", "program": "our DFT code", "known_error": "In our tests on 61 crystals, our DFT code and VASP agreed within 0.05 eV on a centre and 1 point on a share nine times in ten, but another choice of orbitals often changes a share by 10 to 60% of itself, and typically moves a centre by 0.1 eV, or by 0.3 for an early metal's d and 0.7 for a metal's p."}, "notes": ["Our DFT code projects the states on free atoms' orbitals, made orthogonal by Löwdin's method, and our own script averages over energy, so counts and shares are approximate.", "A shell's centre is the mean energy of the middle 80% of its filled states, over all its element's atoms, and its marks are the means around their 10% and 90% points. Its count includes its share of the bonds, so a formally empty shell has one too.", "Energies are from the Fermi level, and states are counted down to −12 eV, or −17 for Y 4d and Sc 3d. A shell may have gaps between its marks, so its centre is a mean and needn't be a level. Weight in a distant band can pull a mark far out, and the centre too.", "Densities of states are of both spins, and are converged to about 5%, except beside narrow peaks and in dips. Those at the Fermi level are averaged over about 0.1 eV, so beside a steep edge they take in its tail.", "The rest of the states lies in shells that aren't named, such as most elements' outer s, or in no orbital, as between the atoms. Most metals' empty p shells aren't projected on, so their neighbours' counts and shares take in part of that weight.", "The d shells of Y and Sc are wide enough to take in part of the neighbours' states, so their weight in the filled states and at the Fermi level can be too high."], "structure": {"cell": {"a": 11.964, "c": 4.15}, "sites": [["Y", "2a", 0, 0, 0], ["Y", "8h", 0.3101, 0.3698, 0], ["Sc", "8h", 0.1079, 0.5932, 0], ["Rh", "8h", 0.0756, 0.2576, 0]], "relaxed_in": "r²SCAN", "starting_structure": "a calculated one from the Alexandria database"}, "values": {"filled_shells": {"Y 4d": {"electrons_per_atom": 2.0, "centre_eV": -1.83, "lower_mark_eV": -3.3, "upper_mark_eV": -0.2}, "Sc 3d": {"electrons_per_atom": 1.8, "centre_eV": -1.77, "lower_mark_eV": -3.2, "upper_mark_eV": -0.2}, "Rh 4d": {"electrons_per_atom": 8.5, "centre_eV": -2.64, "lower_mark_eV": -3.2, "upper_mark_eV": -1.9}}, "states_at_the_fermi_level_per_eV_per_atom": 0.97, "mean_states_per_eV_per_atom_in_ranges_from_the_fermi_level": {"−1.5 to 0 eV": 0.63, "−0.3 to 0 eV": 0.89, "0 to 0.3 eV": 0.87, "0 to 1.5 eV": 1.15}, "shares_at_the_fermi_level_percent": {"Y 4d": 43, "Sc 3d": 30, "Rh 4d": 6, "the rest": 20}, "states_at_the_fermi_level_per_eV_per_atom_of_its_element": {"Y 4d": 1.08, "Sc 3d": 0.96, "Rh 4d": 0.19}}, "ground_state": {"method": "r²SCAN", "program": "our DFT code", "energy_above_hull_meV_per_atom": 54, "magnetic_order": "none"}, "notes_on_the_results": {"notes": ["Within 1.5 eV of the Fermi level the density of states, per eV and atom and averaged over about 0.1 eV, is highest (1.52) at +0.45 eV. Within 1.5 eV of the Fermi level it is lowest (0.30) at −0.70 eV."]}, "run_times": {"this_property": ["Our DFT code, r²SCAN single point with density of states (13 atoms, 9×9×9 k-mesh, 17×17×17 k-mesh for the density of states): 2.2 min on 16 vCPUs (AMD EPYC)."]}}